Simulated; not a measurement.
{"reaction": "[WI5]2 → 2 WI5", "what": "Splitting the dimer of tungsten pentaiodide, in the gas", "about": "Each species is calculated as one uncharged molecule in vacuum, in its lowest form found, whatever its form in a real solid, liquid or vapour. Molecules are chosen to fill series, and some have never been made.", "series": ["Splitting the dimer of MI5, in the gas", "Splitting the dimer of WZ5, in the gas"], "method": {"program": "The DFT code, in Gaussian basis sets, with all electrons and scalar relativity (X2C).", "structures": "Shapes, conformers and spins were searched with the learned potential OrbMol-v2. The lowest few of each spin were then relaxed in PBE0-D3(BJ), which also gave the harmonic vibrations. That used x2c-TZVPPall on C and H, and the energies' basis on other atoms.", "energies": "Single points on those structures, each with a search for lower electronic states, in x2c-TZVPPall (quadruple zeta from K on) with added diffuse functions, and with no counterpoise correction. Open shells are unrestricted, and so is a singlet where that lowers it. Each species has the spin that is lowest in ωB97M-V, which is the main method. ωB97M(2) is a double hybrid. Its second-order term can fail badly for a partly filled d shell, above all in the first row.", "thermal_terms": "An ideal gas at 1 bar, of rigid rotors with PBE0-D3(BJ)'s unscaled harmonic vibrations. The entropy of modes under about 100 cm⁻¹ is damped by Grimme's formula. Only one conformer counts, so entropies and free energies of floppy molecules are rough. All the methods share these terms, and the spin–orbit shift.", "charges_and_bond_orders": "Intrinsic charges and spin populations come from the DFT code's own form of intrinsic atomic orbitals, and bond orders are Wiberg–Mayer indices in similar orbitals.", "spin_orbit_coupling": "Its shift is that of self-consistent two-component PBE0, in a triple-zeta basis with spin–orbit core potentials on heavy atoms. A light degenerate radical has its first-order lowering instead, and a free F, Cl or Br atom has its hydride's shift plus that lowering (an atom's from the DFT code's built-in PBE atom)."}, "check_against_measurements": "This reaction counts as unchecked, as the check had too few cases like it. On 20 measured enthalpies of splitting dimers (halides of Li, Na, K, Al, Ga, In, Sn and Fe, and Al2Me6), ωB97M-V is off by a mean of 5 kJ/mol (3.1%), and passes the marks that were set beforehand.", "check_of_the_search": "Of 139 random reactions that were searched again, with 2.5 times the effort and other random starts, 0 of 263 species and 2 of 32 saddles came out over 4 kJ/mol lower. The largest fall in a barrier was 41 kJ/mol (13%). The reaction enthalpies moved by a mean of 0.1 kJ/mol (0.04%). That leaves out 1 whose repeat hadn't ended.", "doubts": ["Some of these results are doubtful; see the notes after them."], "products_less_reactants": {"enthalpy_at_298_K_kJ_per_mol": {"ωB97M-V": 50.3, "PBE0-D3(BJ)": 75.5, "r²SCAN-D4": 46.5, "ωB97M(2)": 73.9}, "agreement": "The 4 values agree on its sign. They span 29 kJ/mol, or 58% of ωB97M-V's.", "its_parts_kJ_per_mol": {"ωB97M-V electronic energy": 61.0, "spin–orbit shift": -6.1, "PBE0-D3(BJ) zero-point energy": -1.0, "heating to 298 K": -3.7}, "PBE0-D3(BJ)_entropy_at_298_K_J_per_mol_K": 227, "ωB97M-V_Gibbs_energy_at_1_bar_kJ_per_mol": {"298 K": -17, "500 K": -68, "700 K": -118}, "D3(BJ)_dispersion's_part_of_PBE0's_value_kJ_per_mol": 65.6}, "ceilings_on_the_rate": {"method": "A rough ceiling, as no path was searched: the equilibrium constant, times the rate at which the two products would rejoin if every collision of hard spheres 5 Å across did so, and at most kT/h. A barrier to rejoining, a change of spin or the need to line up makes the real rate lower, perhaps by powers of ten. It's the forward rate alone, in the high-pressure limit, so a small molecule at a reactor's pressure can be far slower, and a surface far faster. The rates aren't checked against measurements, and an error of 10 kJ/mol changes one 8-fold at 300 °C. The methods share their entropies, whose error can be tenfold too, and isn't in the spread.", "200 °C": {"log10_of_the_rate_per_s": {"ωB97M-V": 13.0, "PBE0-D3(BJ)": 12.9, "r²SCAN-D4": 13.0, "ωB97M(2)": 13.0}, "spread_across_methods_in_powers_of_ten": 0.1, "at the cap that kT/h sets": ["ωB97M-V", "r²SCAN-D4", "ωB97M(2)"]}, "300 °C": "In every method it's at the cap that kT/h sets, 10^13.1 per s, so the energies don't limit it.", "400 °C": "In every method it's at the cap that kT/h sets, 10^13.1 per s, so the energies don't limit it."}, "species": [{"species": "[WI5]2", "name": "tungsten pentaiodide dimer", "formula": "I10W2", "spin": "triplet", "⟨S²⟩_in_ωB97M-V": 2.027, "spins_tried": ["singlet", "triplet"], "electronic_energies_of_other_low_spins_over_this_one_kJ_per_mol": {"broken-symmetry singlet (a mixture of spins, with ⟨S²⟩ = 1.03 in ωB97M-V)": {"ωB97M-V": 0.4, "PBE0-D3(BJ)": 0.8, "r²SCAN-D4": 1.0, "ωB97M(2)": 0.4}}, "starts_relaxed": {"by the learned potential": 54, "by DFT, until clearly higher": 6}, "in_PBE0-D3(BJ)": {"bonds_to_the_centre": [{"ligand": "I", "count": 4, "distances_Å": {"W–I": 2.633}, "bond_order": 1.03, "relaxed_force_constant_N_per_m": 138, "ligand's_intrinsic_charge_e": -0.15}, {"ligand": "I", "count": 4, "distances_Å": {"W–I": 2.648}, "bond_order": 1.02, "relaxed_force_constant_N_per_m": 121, "ligand's_intrinsic_charge_e": -0.12}, {"ligand": "I", "count": 2, "binds": "bridging", "distances_Å": {"W–I": [2.856, 2.856]}, "sum_of_those_bonds'_orders": 1.01, "ligand's_intrinsic_charge_e": -0.15}], "angles_degrees": {"I–W–I": [83, 86, 90, 93, 96, 170, 173]}, "distance_between_the_centres_Å": 4.269, "bond_order_between_the_centres": 0.0, "centre's_charge_e": {"intrinsic": 0.7, "Bader": 1.52}, "centre's_intrinsic_spin_population": 0.96, "dipole_moment_D": 0.0, "highest_filled_level_eV": -6.7, "orbital_gap_eV": 1.88, "zero_point_energy_kJ_per_mol": 18.2, "entropy_at_298_K_J_per_mol_K": 760, "strongest_harmonic_infrared_bands_[cm⁻¹,km/mol]": [[102, 1], [114, 4], [164, 19], [189, 174], [202, 100]], "atoms_Å": "W 0.000 0.000 0.000; I -0.774 -2.517 0.042; I -1.496 0.794 2.017; I 2.109 -0.456 1.535; I 1.727 -0.555 -2.205; I -1.800 0.691 -1.815; W 2.756 2.092 -2.501; I 3.530 4.609 -2.543; I 4.252 1.298 -4.518; I 0.647 2.548 -4.035; I 1.029 2.647 -0.295; I 4.556 1.401 -0.685"}}, {"species": "WI5", "name": "tungsten pentaiodide", "formula": "I5W", "spin": "doublet", "⟨S²⟩_in_ωB97M-V": 0.766, "starts_relaxed": {"by the learned potential": 16, "by DFT, until clearly higher": 6}, "in_PBE0-D3(BJ)": {"bonds_to_the_centre": [{"ligand": "I", "count": 2, "distances_Å": {"W–I": 2.629}, "bond_order": 1.02, "relaxed_force_constant_N_per_m": 118, "ligand's_intrinsic_charge_e": -0.15}, {"ligand": "I", "count": 2, "distances_Å": {"W–I": 2.655}, "bond_order": 0.98, "relaxed_force_constant_N_per_m": 134, "ligand's_intrinsic_charge_e": -0.19}, {"ligand": "I", "count": 1, "distances_Å": {"W–I": 2.547}, "bond_order": 1.21, "relaxed_force_constant_N_per_m": 130, "ligand's_intrinsic_charge_e": -0.01}], "angles_degrees": {"I–W–I": [87, 99, 114, 133, 163]}, "centre's_charge_e": {"intrinsic": 0.69, "Bader": 1.46}, "centre's_intrinsic_spin_population": 1.0, "dipole_moment_D": 1.86, "highest_filled_level_eV": -6.66, "orbital_gap_eV": 2.15, "zero_point_energy_kJ_per_mol": 8.6, "entropy_at_298_K_J_per_mol_K": 494, "strongest_harmonic_infrared_bands_[cm⁻¹,km/mol]": [[200, 55], [214, 25], [232, 26]], "atoms_Å": "W 0.000 0.000 0.000; I -1.894 -0.231 -1.808; I -1.641 -1.280 1.649; I 0.390 1.701 1.965; I 1.816 -1.776 -0.190; I 1.069 1.839 -1.589"}}], "notes_on_the_results": {"doubts": ["In ωB97M-V the broken-symmetry singlet (a mixture of spins, with ⟨S²⟩ = 1.03 in ωB97M-V) of [WI5]2 is only 0 kJ/mol higher, which is too little to be sure of its spin."], "remarks": ["The dimer is bridged by 2 I."]}, "run_times": ["search over shapes, conformers and spins, with the learned potential OrbMol-v2, 2 runs (6 to 12 atoms): 14 to 113 s each on 4 vCPUs (AMD EPYC, Intel Xeon).", "PBE0-D3(BJ) relaxations and vibrations, in the DFT code (12 atoms): 1,628 s on one H200.", "single points in four functionals, with PBE0's charges and bond orders, in the DFT code, 2 runs (12 atoms): 1,450 to 2,027 s each on 32 vCPUs (AMD EPYC, Intel Xeon).", "PBE0-D3(BJ) relaxations and vibrations, in the DFT code (6 atoms): 9,243 s on 8 vCPUs (AMD EPYC).", "single points in four functionals, with PBE0's charges and bond orders, in the DFT code (6 atoms): 669 s on 8 vCPUs (AMD EPYC).", "PBE0 single points without and with spin–orbit coupling, in the DFT code (12 atoms): 955 s on 16 vCPUs (AMD EPYC).", "PBE0 single points without and with spin–orbit coupling, in the DFT code (6 atoms): 234 s on 8 vCPUs (AMD EPYC)."]}